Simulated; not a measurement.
{"series": "Molecular crystals with Si bonded to H, N, and no metal", "what_changes": "the molecule", "about": "These values are gathered from the members' own records, and the series may have further members that aren't given here. A pair of members is compared in the methods that have both. The methods disagree on it if two put it in opposite orders, each by more than any stated margin, and it's otherwise too close to tell if one is within that margin. Signs are counted likewise. A percentage is null where the mean size is within the margin. Agreement between methods doesn't show that they're right.", "quantities": [{"quantity": "the static energy of sublimation, in kJ/mol", "methods_and_checks": ["Plane-wave PAW DFT in VASP 6.6.1, at 520 eV, without spin–orbit coupling. rev-vdW-DF2 relaxed the crystal, with its cell and in its starting symmetry unless a mode at Γ proved clearly unstable, and the free molecule. r²SCAN-D4, r²SCAN+rVV10 and, in all but the dearest crystals, PBE0-D4 are single points on those structures. The compound is taken to stay this crystal and to evaporate whole: melting, other crystal forms, the loss of a ligand and decomposition weren't calculated, so a value doesn't show that it can be sublimed. In a check against measurements, rev-vdW-DF2 met our marks for enthalpies and temperatures, but missed our mark for changes between like compounds. They're mostly halides, carbonyls, cyclopentadienyls and β-diketonates, with no amide or alkoxide. Some vibrations, single points and gases' shapes were redone after its first scores. On 69 measured crystals the enthalpy's mean error was 13% in rev-vdW-DF2, 13% in r²SCAN-D4, 19% in r²SCAN+rVV10 and 11% in PBE0-D4, with biases of +8%, +3%, +17% and +3%. Part of that is the measurements', as two of one compound differ by 13% on average, in the 39 that have several. In rev-vdW-DF2 the change between 92 like pairs was off by 14 kJ/mol (81% of its mean size), with the right sign in 40 of the 53 changes of 10 kJ/mol or more. On 29, the kelvins at which a measured pressure is reached were off by 8%, 12%, 8% and 12%, in that order of methods, and the pressures by a mean 1.0, 1.6, 1.0 and 1.7 powers of ten. For the 16 metal-organics, hypothetical packings included, log10 of the calculated pressure over the measured one averaged +1.2, +1.9, +0.1 and +2.4, and 9 M(acac)3's entropies of sublimation were 12 to 20% too high, which r²SCAN+rVV10's high enthalpies offset. Hypothetical packings were off by 24% in 25 enthalpies and 15% in 6 temperatures, in rev-vdW-DF2. The worst temperature, ZrBr4's, was off by -44%."], "members": [{"member": "CH3NOSi (O=C=N[SiH3]) in Pnma, COD 4031375", "rev-vdW-DF2": 47.5, "r²SCAN-D4": 46.4, "r²SCAN+rVV10": 50.9, "PBE0-D4": 46.6}, {"member": "Si3NH9 ([SiH3]N([SiH3])[SiH3]) in P-1, COD 4031379", "rev-vdW-DF2": 59.5, "r²SCAN-D4": 52.4, "r²SCAN+rVV10": 55.8, "PBE0-D4": 61.4}, {"member": "C10H36N10Si2 (CN(C)N[SiH](NN(C)C)N(N(C)C)[SiH](NN(C)C)NN(C)C) in P-1, COD 7001654", "rev-vdW-DF2": 131.1, "r²SCAN-D4": 120.2, "r²SCAN+rVV10": 138.1, "PBE0-D4": 112.3}], "agreement": {"margin": 2.0, "all methods": {"on_each_member's_sign": {"agree": 3, "disagree": 0}, "on_each_pair's_order": {"agree": 3, "disagree": 0}}, "r²SCAN-D4 against rev-vdW-DF2": {"on_each_member's_sign": {"agree": 3, "disagree": 0}, "on_each_pair's_order": {"agree": 3, "disagree": 0}, "mean_difference": -6.37, "mean_absolute_difference_as_percent_of_the_mean_size": 8.0, "mean_absolute_difference_in_changes_between_members_as_percent_of_their_mean_size": 11.7}, "r²SCAN+rVV10 against rev-vdW-DF2": {"on_each_member's_sign": {"agree": 3, "disagree": 0}, "on_each_pair's_order": {"agree": 3, "disagree": 0}, "mean_difference": 2.23, "mean_absolute_difference_as_percent_of_the_mean_size": 5.9, "mean_absolute_difference_in_changes_between_members_as_percent_of_their_mean_size": 12.8}, "PBE0-D4 against rev-vdW-DF2": {"on_each_member's_sign": {"agree": 3, "disagree": 0}, "on_each_pair's_order": {"agree": 3, "disagree": 0}, "mean_difference": -5.93, "mean_absolute_difference_as_percent_of_the_mean_size": 9.1, "mean_absolute_difference_in_changes_between_members_as_percent_of_their_mean_size": 24.8}}}, {"quantity": "the temperature at which the crystal's vapour pressure is 133 Pa, in K", "methods_and_checks": ["Plane-wave PAW DFT in VASP 6.6.1, at 520 eV, without spin–orbit coupling. rev-vdW-DF2 relaxed the crystal, with its cell and in its starting symmetry unless a mode at Γ proved clearly unstable, and the free molecule. r²SCAN-D4, r²SCAN+rVV10 and, in all but the dearest crystals, PBE0-D4 are single points on those structures. The compound is taken to stay this crystal and to evaporate whole: melting, other crystal forms, the loss of a ligand and decomposition weren't calculated, so a value doesn't show that it can be sublimed. Every method shares rev-vdW-DF2's harmonic vibrations. The crystal has no thermal expansion or disorder, which overstates the entropy of sublimation and the pressure. The gas is ideal, with one conformer and any mirror image. Above its melting point the real pressure is the liquid's, which is lower. In a check against measurements, rev-vdW-DF2 met our marks for enthalpies and temperatures, but missed our mark for changes between like compounds. They're mostly halides, carbonyls, cyclopentadienyls and β-diketonates, with no amide or alkoxide. Some vibrations, single points and gases' shapes were redone after its first scores. On 69 measured crystals the enthalpy's mean error was 13% in rev-vdW-DF2, 13% in r²SCAN-D4, 19% in r²SCAN+rVV10 and 11% in PBE0-D4, with biases of +8%, +3%, +17% and +3%. Part of that is the measurements', as two of one compound differ by 13% on average, in the 39 that have several. In rev-vdW-DF2 the change between 92 like pairs was off by 14 kJ/mol (81% of its mean size), with the right sign in 40 of the 53 changes of 10 kJ/mol or more. On 29, the kelvins at which a measured pressure is reached were off by 8%, 12%, 8% and 12%, in that order of methods, and the pressures by a mean 1.0, 1.6, 1.0 and 1.7 powers of ten. For the 16 metal-organics, hypothetical packings included, log10 of the calculated pressure over the measured one averaged +1.2, +1.9, +0.1 and +2.4, and 9 M(acac)3's entropies of sublimation were 12 to 20% too high, which r²SCAN+rVV10's high enthalpies offset. Hypothetical packings were off by 24% in 25 enthalpies and 15% in 6 temperatures, in rev-vdW-DF2. The worst temperature, ZrBr4's, was off by -44%."], "members": [{"member": "CH3NOSi (O=C=N[SiH3]) in Pnma, COD 4031375", "rev-vdW-DF2": 181.0, "r²SCAN-D4": 176.0, "r²SCAN+rVV10": 195.0, "PBE0-D4": 177.0}, {"member": "Si3NH9 ([SiH3]N([SiH3])[SiH3]) in P-1, COD 4031379", "rev-vdW-DF2": 223.0, "r²SCAN-D4": 195.0, "r²SCAN+rVV10": 208.0, "PBE0-D4": 231.0}], "agreement": {"margin": 5.0, "all methods": {"on_each_member's_sign": {"agree": 2, "disagree": 0}, "on_each_pair's_order": {"agree": 1, "disagree": 0}}, "r²SCAN-D4 against rev-vdW-DF2": {"on_each_member's_sign": {"agree": 2, "disagree": 0}, "on_each_pair's_order": {"agree": 1, "disagree": 0}, "mean_difference": -16.5, "mean_absolute_difference_as_percent_of_the_mean_size": 8.2, "mean_absolute_difference_in_changes_between_members_as_percent_of_their_mean_size": 54.8}, "r²SCAN+rVV10 against rev-vdW-DF2": {"on_each_member's_sign": {"agree": 2, "disagree": 0}, "on_each_pair's_order": {"agree": 1, "disagree": 0}, "mean_difference": -0.5, "mean_absolute_difference_as_percent_of_the_mean_size": 7.2, "mean_absolute_difference_in_changes_between_members_as_percent_of_their_mean_size": 69.0}, "PBE0-D4 against rev-vdW-DF2": {"on_each_member's_sign": {"agree": 2, "disagree": 0}, "on_each_pair's_order": {"agree": 1, "disagree": 0}, "mean_difference": 2.0, "mean_absolute_difference_as_percent_of_the_mean_size": 3.0, "mean_absolute_difference_in_changes_between_members_as_percent_of_their_mean_size": 28.6}}}]}